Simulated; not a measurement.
{"formula": "Mn2CoPtN", "space_group": "P4/mmm", "property": "relaxed structure and formation energy", "method": {"name": "r²SCAN", "program": "our DFT code", "known_error": "On magnetic metals in our tests, it missed measured formation enthalpies by 0.08 eV per atom and volumes by 2% on average. Its competing phases and elements may have used any of our builds. Put on one zero, their energies agreed within 0.13 meV per atom in nine of ten, but about one magnetic run in fifty ended in another state."}, "notes": ["A learned potential took the relaxation's first steps, and DFT finished it. No distortion of lower symmetry was looked for, except any that an order of spins or orbitals brings, so the crystal may be unstable against one.", "The values with spin–orbit coupling rest on a further run, with no atom moved and the spins started along c. All the others leave it out. In our tests on six compounds, our DFT code and VASP differed by 0.01 eV per atom on average in the coupling's effect on the formation energy.", "The hull is built from a list of measured and predicted phases of these elements, in the same method. Most of those were relaxed by a learned potential and then loosely by DFT, which in a few left the potential's cell as it was.", "In our tests the cohesive energies of 22 transition metals missed by 0.4 eV per atom on average, and a compound carries its elements' errors in proportion.", "The states at the Fermi level are averaged over about 0.1 eV.", "Our list of phases has no other structure of this formula, so none was compared.", "r²SCAN can give a metal moments that are too large, or that the real one lacks, and can choose the wrong order.", "r²SCAN's large moments on Mn made several metals' volumes over 5% too large in our tests.", "r²SCAN puts the magnetic metals Cr, Fe and Co too low in energy beside many of their compounds, so this crystal's energy above the hull may be too high."], "structure": {"cell": {"a": 4.027, "c": 3.701}, "sites": [["Mn", "2e", 0, 0.5, 0.5], ["Co", "1a", 0, 0, 0], ["Pt", "1c", 0.5, 0.5, 0], ["N", "1b", 0, 0, 0.5]], "relaxed_in": "r²SCAN", "before_relaxation": {"source": "a calculated one from the Alexandria database", "space_group": "P4/mmm", "cell": {"a": 3.975, "c": 3.748}, "sites": [["Mn", "2e", 0, 0.5, 0.5], ["Co", "1a", 0, 0, 0], ["Pt", "1c", 0.5, 0.5, 0], ["N", "1b", 0, 0, 0.5]]}}, "values": {"formation_energy_eV_per_atom": -0.474, "energy_above_hull_meV_per_atom": 65, "cohesive_energy_eV_per_atom": 4.81, "band_gap_eV": 0.0, "states_at_fermi_level_per_eV_per_atom": 0.37, "unenhanced_sommerfeld_coefficient_mJ_per_K2_per_mol_of_atoms": 0.87, "density_g_per_cm3": 10.46, "volume_Å3_per_atom": 12.0, "magnetic_order": "antiferromagnetic", "kind_of_order_is_decided_in_this_method": true, "net_moment_μB_per_formula_unit": 0.0, "formation_energy_with_spin_orbit_eV_per_atom": -0.462, "band_gap_with_spin_orbit_eV": 0.0, "states_at_fermi_level_with_spin_orbit_per_eV_per_atom": 0.37, "dimensions_of_bonding": 3, "is_polar": false, "nearest_neighbours_Å": {"Co–N": 1.85, "Mn–N": 2.01, "Mn–Pt": 2.73}, "neighbours": {"Mn": "2 N at 2.01 Å (180° apart), 4 Co at 2.73 Å, 4 Pt at 2.73 Å and 4 Mn at 2.85 Å", "Co": "2 N at 1.85 Å (180° apart), 8 Mn at 2.73 Å and 4 Pt at 2.85 Å", "Pt": "8 Mn at 2.73 Å and 4 Co at 2.85 Å [cuboctahedron]", "N": "2 Co at 1.85 Å and 4 Mn at 2.01 Å [NCo₂Mn₄ octahedron]"}, "shortest_distances_of_other_pairs_Å": {"Co–Co": 3.7, "Pt–Pt": 3.7}, "lowest_mixture_of_other_formulas": [{"formula": "MnN", "space_group": "Fm-3m", "share_of_atoms": 0.4, "formation_energy_eV_per_atom": -0.587, "structure_is_from": "the Materials Project"}, {"formula": "MnPt", "space_group": "P4/mmm", "share_of_atoms": 0.4, "formation_energy_eV_per_atom": -0.76, "structure_is_from": "the Materials Project"}, {"formula": "Co", "share_of_atoms": 0.2}], "energy_above_that_mixture_meV_per_atom": 65}, "notes_on_the_results": {"notes": ["The formation energy is relative to antiferromagnetic δ-Mn (lower in r²SCAN than its usual form), ferromagnetic fcc Co (lower in r²SCAN than its usual form), fcc Pt and N₂ molecules.", "In its magnetic order, a distortion strains the crystal by up to 0.2% and shifts atoms by up to 0.10 Å, which is averaged out in the structure that is given. Before that averaging, Mn has 2 N at 1.96 and 2.07 Å."]}, "run_times": {"relaxation_and_ground_state": ["The learned potential PET-OMat, first guess at the structure, which DFT may not use (5 atoms): 9 s on 4 vCPUs (AMD EPYC).", "Our DFT code, r²SCAN single point, 13 runs (spin-polarised): from 7 s (5 atoms, 150 k-points) to 31 s (10 atoms, 252 k-points, light settings) on 4 vCPUs, summing to 3.6 min.", "Our DFT code, r²SCAN single point, 3 runs (10 atoms, spin-polarised): from 8 s (288 k-points, light settings) to 16 s (720 k-points) on 16 vCPUs (AMD EPYC), summing to 34 s.", "Our DFT code, r²SCAN relaxation (5 atoms, 640 k-points, spin-polarised, 6 steps): 20 s on 4 vCPUs (AMD EPYC).", "Our DFT code, r²SCAN relaxation, 7 runs (spin-polarised): from 9 s (5 atoms, 1,458 k-points, 4 steps) to 25 s (10 atoms, 7×7×7 k-mesh, 6 steps) on 16 vCPUs (AMD EPYC), summing to 2.1 min.", "Our DFT code, r²SCAN single point with band energies (10 atoms, 720 k-points, bands at 307 k-points, spin-polarised): 32 s on 16 vCPUs (AMD EPYC).", "Our DFT code, r²SCAN single point with density of states (10 atoms, 180 k-points, 1,440-point k-mesh for the density of states, spin-polarised): 20 s on 16 vCPUs (AMD EPYC).", "Our DFT code, r²SCAN+SOC single point with density of states (10 atoms, 180 k-points, 1,440-point k-mesh for the density of states): 49 s on 16 vCPUs (AMD EPYC).", "Together these used 87 vCPU-minutes."]}}